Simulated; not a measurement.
{"formula": "FeZrF6", "space_group": "Immm", "property": "refractive index and optical absorption", "method": {"name": "r²SCAN+U by independent particles, moved to HSE06's gap, without excitons, local fields, phonons or spin–orbit coupling", "program": "dft", "known_error": "We have no test on magnets, and in our tests on 54 other crystals with direct gaps over 1.2 eV, it missed the refractive index measured below the gap by 3% on average."}, "notes": ["In a magnet one shift for all transitions is crude, and those within an ion's own shell, which colour many such crystals, are missing.", "The onsets share the error of HSE06's gap. In our tests on 44 magnetic insulators of 3d metals, HSE06 missed the measured gap, mostly an edge of absorption, by 0.7 eV on average, and was usually too wide.", "The remaining notes are on the crystal's structure and ground state.", "In our tests on five chlorides and bromides, the gap in r²SCAN with a U was up to 1.5 eV too narrow. We have tested no fluoride, whose gap may be several eV too narrow.", "r²SCAN+U can choose the wrong magnetic order, or give one to a crystal that really has none.", "With a U, an order of the d orbitals can distort a crystal far more than it really does."], "caution": "Some of these results are doubtful; see the notes after them.", "values": {"refractive_index_at_long_wavelengths": 1.46, "electronic_permittivity": 2.13, "refractive_index_at_589_nm": 1.47, "refractive_index_at_589_nm_by_polarisation": {"along a": 1.47, "along b": 1.47, "along c": 1.48}, "birefringence_at_long_wavelengths": 0.013, "birefringence_at_589_nm": 0.016, "abbe_number": 44, "onset_of_direct_absorption_at_1_per_μm_eV": 4.02, "onset_above_band_gap_eV": 0.24, "onset_of_direct_absorption_at_10_per_μm_eV": 4.36, "direct_absorption_at_589_nm_per_μm": 0, "efficiency_of_an_ideal_solar_cell_0.5_μm_thick_by_direct_absorption_percent": 0.0}, "structure": {"cell": {"a": 5.681, "b": 5.828, "c": 8.191}, "sites": [["Fe", "2a", 0, 0, 0], ["Zr", "2c", 0.5, 0.5, 0], ["F", "4i", 0, 0, 0.255], ["F", "8n", 0.2492, 0.2553, 0]], "relaxed_in": "r²SCAN+U (U = 2.5 eV on Fe)", "starting_structure": "a calculated one from the Materials Project"}, "ground_state": {"method": "r²SCAN+U", "program": "dft", "energy_above_hull_meV_per_atom": 22, "magnetic_order": "antiferromagnetic"}, "notes_on_the_results": {"notes": ["Every transition is moved up by 0.70 eV, which makes the least direct gap 3.82 eV, as in HSE06. The band gap in HSE06 is 3.78 eV, and without phonons nothing is absorbed between the two.", "The transition across r²SCAN+U's least direct gap is forbidden or nearly so: its Kane energy 2|p|²/m is under 0.01 eV. No transition at that point up to 3.0 eV higher has a mean Kane energy of 1 eV.", "Some polarisation reaches 1 per μm at 3.99 eV, and at 4.32 eV all of them do, a spread of 0.32 eV. By axis, it is first reached at 4.03 eV along a, 4.05 eV along b and 4.01 eV along c.", "Up to 11 eV, the mean ε₂, smoothed, has peaks of 0.71 at 4.4 eV, 0.37 at 6.6 eV, 0.46 at 8.1 eV and 3.8 at 9.1 eV.", "The order of its spins splits polarisations that the given structure makes alike, so the spread of the onsets is unsure, and the birefringence may owe something to that order.", "The remaining notes are on the crystal's structure and ground state.", "The crystal's relaxation began in space group Fm-3m with 8 atoms in the primitive cell, and didn't keep that symmetry."]}, "run_times": {"this_property": ["HSE06 single point with band energies (16 atoms, 24 k-points, bands at 2 k-points, spin-polarised): 38 s on 16 vCPUs (AMD EPYC).", "r²SCAN+U single point with independent-particle optics, 2 runs (16 atoms, 192 k-points, spin-polarised): 60 s (1 k-point for the optics, 48 empty bands) and 12 min (75 empty bands) on 16 vCPUs (AMD EPYC).", "Together these used 3.5 vCPU-hours."]}}